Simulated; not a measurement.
{"material": "amorphous Si₀.₇Ge₀.₃O₂ on 4H-SiC", "family": "amorphous insulators on GaN and silicon carbide", "design": {"channel": "4H-SiC", "host": "Si", "guest": "Ge", "share": 0.3, "nitrogen": 0}, "what": "band alignment of amorphous Si₀.₇Ge₀.₃O₂ on 4H-SiC(0001)", "method": "The line-up is the mean of 10 stacks in r²SCAN, and the insulator's edges are the median of 6 vibrating cells in dielectric-dependent PBE0. All were quenched with the learned potential PET-MAD. The channel's edges are HSE06's, with spin–orbit coupling. The code is our DFT code, but for the channel's lattice and spin–orbit shift and the permittivity, which are VASP's. The interfaces are abrupt, with no interlayer. A stack has a gap if r²SCAN gives it over 0.3 eV at its one k-point. The others are averaged in, and the barriers are unsound if they are the majority. The optical permittivity is from r²SCAN in VASP.", "check_against_measurements": {"summary": "Barriers for holes were compared with 18 photoemission values from three groups, mostly of simple oxides on GaN. A change of insulator within one group's values was 0.63 eV off, against 1.03 eV for predicting no change, but among the metal oxides alone it was hardly better than predicting no change. Barriers for electrons failed the same check (1.6 eV off, no better than no change), and oxynitrides, the interface's own dipole and the other properties are unchecked.", "properties": {"barrier for holes": {"bar": "missed, with an error in a change of 0.63 eV, where 0.5 was allowed and predicting no change gives 1.03", "least_change_taken_as_resolved": "0.65 eV"}}, "failed": {"barrier for electrons": "an error in a change of 1.63 eV, against a bar of 0.50 and 1.60 for predicting no change"}}, "known_limit": "Against 12 measured cases on GaN and SiC, ten of this method's conduction edges were within about 0.8 eV, as often high as low. MgO's was about 3 eV too low, and that of an oxide of Al and Ti 1.5 eV too high. So a change in the barrier for electrons between insulators was no better than predicting none.", "caveats": ["By our own rule, a cell is partly crystallised if its cations' strongest Bragg peak is over half a perfect crystal's. Glassy ones have 0.15 to 0.4 of it, and some lie between.", "The hybrid's gaps of these glasses can miss those of real films by about 2 eV either way. Silica's is 9.9 eV against a measured 8.9 (Afanas'ev and Stesmans, 2000), and MgO's barriers on GaN are 2.3 eV for holes and 0.1 for electrons, against a measured 1.2 and 2.8 (Supardan and colleagues, 2019)."], "against_photoemission": "This very pair wasn't compared. In the check's SiO₂ on 4H-SiC, the insulator's conduction edge over the channel's valence edge is 0.13 eV above one group's measured value, and the barrier for holes is 0.88 eV above one group's measured value. This design may miss by another amount.", "percent_of_stacks_with_a_gap": 50.0, "channel_gap_ev": 3.137, "values": {"electron_barrier_ev": 1.946, "hole_barrier_ev": 3.072, "insulator_gap_ev": 8.155, "density_g_cm3": 2.598, "optical_permittivity": 2.217}, "standard_errors_of_sampling": {"electron_barrier_ev": 0.296, "hole_barrier_ev": 0.249, "insulator_gap_ev": 0.349, "density_g_cm3": 0.045, "optical_permittivity": 0.026}, "partly_crystallised_but_counted_with_the_rest": {"stacks": "0 of 10", "cells_of_the_glass": "0 of 6"}, "definitions": "The barrier for holes is the channel's valence edge less the insulator's, and that for electrons is the insulator's conduction edge less the channel's. By our own rule, the glass's valence edge passes over one filled level for every 20 anions, which in oxides usually puts it 0.2 to 0.7 eV under the highest, and with nitrogen can put it further. Its conduction edge passes over up to as many empty levels that are spread over fewer than ten atoms.", "run_times": ["r²SCAN and HSE06 on the channel's crystal in our DFT code (8 atoms): 8 s on 16 vCPUs (Intel Xeon).", "melt, quench and vibrations of the glass with PET-MAD, 6 runs (120 atoms): 1,180 to 2,224 s each on 4 vCPUs (AMD EPYC, Intel Xeon).", "r²SCAN relaxation of the glass in our DFT code, 6 runs (120 atoms): 95 to 246 s each on 16 vCPUs (AMD EPYC, Intel Xeon).", "levels of the glass in our DFT code, once with HSE06 and twice with dielectric-dependent PBE0, 6 runs (120 atoms): 286 to 622 s each on 16 vCPUs (AMD EPYC).", "melt and quench of the insulator on the channel with PET-MAD, 10 runs (288 atoms): 823 to 2,573 s each on 16 vCPUs (AMD EPYC, Intel Xeon).", "r²SCAN relaxation of the stack in our DFT code, 10 runs (384 atoms): 162 to 491 s each on 16 vCPUs (AMD EPYC, Intel Xeon)."]}